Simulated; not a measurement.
{"formula": "EuZrS3", "space_group": "Pnma", "property": "Bader charges", "method": {"name": "r²SCAN, with Bader's analysis of the density", "program": "our DFT code", "known_error": "In our tests on over 100 crystals, our DFT code's and VASP's mean charges of an element differed by 0.01 e in the median, and by about 0.3 e at most, in perchlorates, where our DFT code's match a calculation with all the electrons."}, "notes": ["A Bader charge is not an oxidation state: in a salt it's usually smaller, and in an alloy it also counts how the atoms share the space.", "Our own script averages the atoms' charges, and gives any maximum of the density on a bond between two like atoms of a non-metal or metalloid to those atoms.", "Electrons between the atoms, as in an electride, count as an atom's unless the density has a maximum there.", "The remaining notes are on the crystal's structure and ground state.", "r²SCAN can make the volume of a compound of divalent Eu 5% too small.", "r²SCAN can choose the wrong magnetic order in a metal."], "caution": "The crystal's structure or ground state is in some doubt; see the notes after the results.", "structure": {"cell": {"a": 8.501, "b": 3.81, "c": 13.685}, "sites": [["Eu", "4c", 0.0638, 0.25, 0.1805], ["Zr", "4c", 0.3243, 0.25, 0.9463], ["S", "4c", 0.2024, 0.25, 0.7826], ["S", "4c", 0.341, 0.25, 0.5202], ["S", "4c", 0.4882, 0.25, 0.1081]], "relaxed_in": "r²SCAN", "starting_structure": "a measured one from the Crystallography Open Database"}, "values": {"mean_charges_e": {"Eu": 1.58, "Zr": 2.16, "S": -1.25}, "mean_basin_volumes_Å3": {"Eu": 19.3, "Zr": 12.5, "S": 26.4}}, "ground_state": {"method": "r²SCAN", "program": "our DFT code", "energy_above_hull_meV_per_atom": 0, "magnetic_order": "antiferromagnetic", "kind_of_order_is_decided_in_this_method": false}, "notes_on_the_results": {"notes": ["The remaining notes are on the crystal's structure and ground state.", "The magnetic order is undecided, since the lowest states are too close to rank with confidence.", "r²SCAN puts europium's filled 4f states too high, which often closes a gap. In that functional the crystal's electrons nearly fill whole bands, so the real one may well be a semiconductor."]}, "run_times": {"this_property": ["Our DFT code, r²SCAN single point with Bader charges (20 atoms, 198 k-points, spin-polarised): 2.3 min on 16 vCPUs (AMD EPYC)."]}}